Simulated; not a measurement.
{"property": "energy of a planar fault", "host": "Os", "host_structure": "hcp", "fault": "I1 stacking fault on (0 0 0 1)", "condition": "−3% of normal strain", "series": ["The I1 stacking fault on (0 0 0 1) in hcp Os, by normal strain"], "definition": "The energy is the excess over the perfect crystal, for each unit of the fault's area. The strain lies along the normal, with the plane's lattice held. Every functional's energy is at r²SCAN's constant normal stress, and counts the work done against that, which is most of the strain's effect, so their agreement on it says little.", "method": "r²SCAN, with plane waves and PAW, in a periodic cell of 11 atoms with no vacuum, and one fault in its 23 Å. The stacking defines the structure, so none was searched for. The atoms and the cell relaxed along the normal, keeping the threefold symmetry. The plane waves faded out smoothly about a cutoff of 540 eV, with Gaussian smearing of 0.2 eV, and energies are taken to zero width. It was relaxed on 22×22×3 (generalised) k-points, and its energy is on 41×41×5 (generalised). The DFT code's search for lower electronic states ran on each final structure, and included magnetic ones. PBEsol, RPBE and LDA repeated it as single points on r²SCAN's structures, at 330, 330 and 330 eV. The structures were scaled by 0.997 for PBEsol, 1.010 for RPBE and 0.992 for LDA, which brings the pure host to that functional's own volume. There is no spin–orbit coupling, and no vibration or temperature. Neighbours are listed out to 3.26 Å, or to 1.22 times the nearest one's distance if that is more.", "known_errors": "Against measured intrinsic faults in eight fcc metals, three of them from compilations, the median error was 7% (11 mJ/m²) in r²SCAN, 9% in PBEsol and 21% in RPBE. Other stackings weren't checked, nor any hcp metal but Co. Cells half as long again moved 14 faults' energies by 1.2 mJ/m² (0.5%) on average, and at most by 9 (2.5%). A metal's expansion is an estimate, corrected by the finer mesh's stress and a guessed stiffness, and can differ by 0.05 Å from its relaxed structure's. The effect of strain or of carriers hasn't been checked against measurements.", "fault_energy_mJ_per_m2": {"r2SCAN": 543, "PBEsol": 521, "RPBE": 495, "LDA": 527}, "agreement": "The methods agree on the sign. They span 48, or 9% of their mean size.", "at_the_fault_r2SCAN": {"energy_for_each_cell_of_the_plane_meV": 220.0, "area_of_that_cell_ang2": 6.49, "on_the_coarser_mesh_mJ_per_m2": 543, "expansion_along_the_normal_ang": 0.04, "layers_by_cubic_or_hexagonal_stacking": "hhhhhchhhhh", "nearest_inequivalent_atoms": [{"element": "Os", "height_ang": -4.2, "stacking": "hexagonal", "neighbours_ang": "3 Os at 2.608, 3 Os at 2.625, 6 Os at 2.738", "bader_charge_e": 0.02}, {"element": "Os", "height_ang": -2.13, "stacking": "hexagonal", "neighbours_ang": "3 Os at 2.608, 3 Os at 2.651, 6 Os at 2.738", "bader_charge_e": 0.0}, {"element": "Os", "height_ang": 0.0, "stacking": "cubic", "neighbours_ang": "6 Os at 2.651, 6 Os at 2.738", "bader_charge_e": -0.02}]}, "perfect_crystal_r2SCAN": {"space_group": "P6_3/mmc (194)", "unstrained_cell_to_which_the_indices_refer": {"a_ang": 2.738, "b_ang": 2.738, "c_ang": 4.318, "alpha": 90.0, "beta": 90.0, "gamma": 120.0}, "bulk_modulus_at_fixed_shape_and_sites_GPa": 427, "stress_xx_yy_zz_GPa_tension_positive": [-8.0, -8.0, -29.5], "atoms": [{"element": "Os", "neighbours_ang": "6 Os at 2.624, 6 Os at 2.738", "bader_charge_e": 0.0}]}, "structure_r2SCAN": {"space_group": "R-3m (166)", "cell_ang": [[2.738, 0.0, 0.0], [1.369, 2.371, 0.0], [-1.369, 0.79, 23.071]], "atoms_ang": ["Os 0.000 0.000 -0.019", "Os 1.369 0.790 2.073", "Os 1.369 2.371 4.172", "Os 1.369 0.790 6.268", "Os 1.369 2.371 8.342", "Os 1.369 0.790 10.470", "Os 0.000 1.581 12.598", "Os 1.369 0.790 14.672", "Os 0.000 1.581 16.768", "Os 1.369 0.790 18.867", "Os 0.000 1.581 20.959"]}, "run_times": ["r²SCAN relaxation of the perfect crystal, in the DFT code (2 atoms): 24 s on 8 vCPUs (AMD EPYC).", "r²SCAN relaxation of a fault, with single points of it and of the perfect crystal, in the DFT code (11 atoms): 604 s on 16 vCPUs (AMD EPYC 9755).", "PBEsol search for the perfect crystal's volume, in the DFT code (2 atoms): 12 s on 8 vCPUs (AMD EPYC).", "PBEsol single points on r²SCAN's structures, in the DFT code (11 atoms): 128 s on 16 vCPUs (AMD EPYC 9755).", "RPBE search for the perfect crystal's volume, in the DFT code (2 atoms): 15 s on 8 vCPUs (AMD EPYC).", "RPBE single points on r²SCAN's structures, in the DFT code (11 atoms): 115 s on 16 vCPUs (AMD EPYC).", "LDA search for the perfect crystal's volume, in the DFT code (2 atoms): 12 s on 8 vCPUs (AMD EPYC).", "LDA single points on r²SCAN's structures, in the DFT code (11 atoms): 106 s on 16 vCPUs (AMD EPYC 9755)."]}